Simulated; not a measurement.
{"formula": "Be3Mn4Si3O12S", "space_group": "P-43n", "property": "the elastic constants, and the bulk, shear and Young's moduli", "method": {"name": "small strains, starting from the crystal as relaxed in SCAN", "program": "VASP 6.6.1", "run_in": "SCAN", "as_run": ["VASP strained the relaxed crystal, in SCAN."], "in_general": "The cell is strained slightly along each independent direction, its atoms are relaxed, and the elastic constants are read from the stresses, in the ground state's own method and magnetic order. The moduli are Hill's means for a dense polycrystal at 0 K. They say how a perfect crystal gives at first, and nothing of when it yields or breaks. Our DFT code, VASP or ABINIT gives the forces and stresses, and our own scripts fit the constants to them. Outside our DFT code they also relax the atoms, and they correct VASP's stress for its cutoff."}, "notes": ["VASP strained the relaxed crystal, in SCAN."], "values": {"bulk_modulus_in_GPa": 124, "shear_modulus_in_GPa": 46, "Young's_modulus_in_GPa": 123}, "structure": {"cell": {"a": 8.238}, "sites": [["Be", "6c", 0.25, 0.5, 0], ["Mn", "8e", 0.1683, 0.1683, 0.1683], ["Si", "6d", 0.25, 0, 0.5], ["O", "24i", 0.0855, 0.3597, 0.6405], ["S", "2a", 0, 0, 0]], "relaxed_in": "SCAN", "starting_structure": "a calculated one from the Materials Project"}, "notes_on_the_results": {"notes": ["Elastic constants in GPa (atoms relaxed under strains of about 1%, averaged over magnetic domains): C₁₁ = 171, C₁₂ = 100, C₄₄ = 55.4.", "A polycrystal, by Hill's mean: bulk modulus 124 GPa, shear modulus 46.2 GPa, Young's modulus 123 GPa, Poisson's ratio 0.33."]}, "run_times": {"this_calculation": ["The learned potential PET-OMat, finite-difference Hessian to precondition DFT's relaxation, 5 runs (46 atoms): 18 to 29 s each on 4 vCPUs (Intel Xeon), summing to 2.0 min.", "VASP, SCAN relaxation in a fixed cell for the elastic constants, 5 runs (46 atoms, 36 k-points, spin-polarised): from 55 min (4 steps) to 8.2 h (26 steps) on 32 vCPUs, summing to 12 h.", "Together these used 399 vCPU-hours."]}}